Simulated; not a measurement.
{"step": "SiH2OC(CH3)(CHC(CH3)(O))* → acac* + SiH2*", "abbreviations": {"acac": "acetylacetonate, C5H7O2"}, "face": "Mo(321)", "about": "Part of a network of reactions for the thermal atomic layer deposition of Mo on itself. The slab was cut from the crystal at rev-vdW-DF2's lattice (a = 3.149 Å), and is 8.2 Å thick, with its lowest 45% of atoms held. It has narrow (110) terraces, between close-packed steps. In rev-vdW-DF2's tests of this slab with Cl, CO and an adatom, a finer k-mesh than the energies' moved an energy of adsorption by up to 0.02 eV (0.9%), a wider cell (where the site was the same) by 0.010 eV (0.5%), and more held layers by 0.007 eV (0.4%), where the percentages are of those energies' mean size.", "method": "Plane-wave PAW DFT in our DFT code. rev-vdW-DF2 made the structures and vibrations, from starts that learned potentials proposed, and r²SCAN+rVV10, optB88-vdW and RPBE are single points on those structures. optB88-vdW is close kin to rev-vdW-DF2, so their agreement shows little, and RPBE has no dispersion, so it binds large fragments too weakly. A star marks what is adsorbed. Each fragment is alone in its cell on a clean face, where a film that grows is crowded and rough. Energies are electronic, with no zero-point energy unless they say so. The slab is Mo66, with its lowest 30 atoms held, in a cell of 1.11 nm² by 25 Å, with a dipole correction. Its k-mesh is 2×2 shifted for structures and 3×3 for energies, which are extrapolated from a Gaussian smearing of 0.2 eV. Each energy had a search for lower electronic states. rev-vdW-DF2's also tested for a magnet, and the other methods have spin only where it found one. Wavenumbers are with the slab held still, so by the reduced mass the stretch of a bond to one of its atoms is too low, by up to about half where that atom is much the lighter. Reactants and products are each at their lowest found, and apart, from runs that aren't among those timed here. Atoms count as bonded within 1.22 times the sum of their covalent radii plus 0.1 Å, and hollows of different stacking aren't told apart.", "search": "The learned potential PET-MAD began 18 scans and 40 guesses with the bonds half made, and refined the lowest, which it also tried at 24 other places. Another learned potential climbed from 32 copies of the lowest tops. DFT tried 5 of the lowest paths, and a lower one may exist. Moves between sites and conformers are taken to be faster than the step. One calculator jumped between all these structures, which is the likely cause of any warning on its trajectory's energy.", "known_errors": ["Against 15 barriers of small molecules on Ru, Rh, Ir and NiAl, derived from measurements (three are those of functionals that match molecular beams, one of them RPBE), the mean absolute error was 0.41 eV (46% of the mean size) in rev-vdW-DF2, 0.50 (55%) in r²SCAN+rVV10, 0.35 (39%) in optB88-vdW and 0.16 (18%) in RPBE. On average rev-vdW-DF2 put the 7 from the gas 0.56 eV (77%) too low, the 5 splittings on the surface 0.29 eV (31%) too low and the 3 recombinations 0.28 eV (22%) too high. In rev-vdW-DF2, 29 differences between them of over 0.2 eV (0.87 on average) were 58% off, and 86% had the right sign. So rev-vdW-DF2 missed our pass mark (0.2 eV and 25%, with differences under 50% off and 85% right in sign). RPBE met it. Trends between faces are barely tested. No measured case had a halogen, a precursor or a large ligand, or was on Mo or a silicide.", "A random 162 steps were searched again on PET-MAD alone, about three times as hard and from another seed. In rev-vdW-DF2 its top was over 0.1 eV lower (about 14% of a typical barrier) in 24, and that much higher in 11. Only 10 of the lower ones were converged saddles that lead to the products, and those were at most 0.5 eV lower.", "As a test of the program alone, VASP made r²SCAN+rVV10 single points on the same structures for 1099 steps of smaller fragments without spin. Its barriers differed from our DFT code's by a mean 0.004 eV (0.6% of their mean size), and by at most 0.03."], "outcome": "The top is a saddle that was converged on DFT's forces, with a negative curvature along its mode. DFT relaxations from its two sides gave the structures before and after it. Those could stop at 0.05 eV/Å, so either may be a shelf and no true minimum.", "top_above_the_reactants_eV": {"rev-vdW-DF2": 0.61, "r²SCAN+rVV10": 0.71, "optB88-vdW": 0.52, "RPBE": 0.32, "range": "0.39 eV, 72% of their mean size (0.19 eV without RPBE)"}, "reaction_energy_eV": {"rev-vdW-DF2": -0.55, "r²SCAN+rVV10": -0.56, "optB88-vdW": -0.63, "RPBE": -0.84, "range": "0.29 eV, 45% of their mean size (0.08 eV without RPBE)", "signs": "agree"}, "rates": {"about": "By transition-state theory, at kT/h over the highest in free energy of the top and the two sides, with no tunnelling, diffusion or count of equivalent paths. Where two fragments meet, a constant is per site, and is to be multiplied by both coverages. The adsorbate's atoms vibrate harmonically on a rigid slab, with imaginary modes and those under 50 cm⁻¹ raised to that, which understates the entropy of what is loosely bound.", "°C": [200, 300, 400], "forward": {"rev-vdW-DF2_zero_point_change_to_the_top_eV": -0.01, "rev-vdW-DF2_prefactor_over_the_top_at_300_°C_per_s": "2.8e+13", "log10_rate_constant_per_s": {"rev-vdW-DF2": [7.0, 8.2, 9.1], "r²SCAN+rVV10": [5.9, 7.3, 8.3], "optB88-vdW": [8.0, 9.0, 9.7], "RPBE": [10.1, 10.8, 11.2], "range": [4.2, 3.5, 2.9], "range_without_RPBE": [2.1, 1.7, 1.4]}}, "backward": {"rev-vdW-DF2_zero_point_change_to_the_top_eV": -0.01, "rev-vdW-DF2_prefactor_over_the_top_at_300_°C_per_s": "5.2e+12", "log10_rate_constant_per_s": {"rev-vdW-DF2": [0.5, 2.7, 4.1], "r²SCAN+rVV10": [-0.7, 1.6, 3.3], "optB88-vdW": [0.6, 2.7, 4.2], "RPBE": [0.5, 2.6, 4.1], "range": [1.3, 1.1, 0.9], "range_without_RPBE": [1.3, 1.1, 0.9]}}}, "in_rev-vdW-DF2": {"apart": {"SiH2OC(CH3)(CHC(CH3)(O))*": "C to 2 Mo; O to 2 Mo; C to 3 Mo; H to 1 Mo (×3); C to 1 Mo; Si to 6 Mo", "acac*": "C to 1 Mo; O to 2 Mo (×2); C to 2 Mo (×2)", "SiH2*": "Si to 6 Mo; H to 1 Mo"}, "along_the_path": {"before": {"eV_against_the_top_on_the_structures_mesh": -0.02, "parting_O14–Si15_Å": 1.89, "bonded": "C to 2 Mo (×2); O to 1 Mo (×2); C to 1 Mo (×2); H to 1 Mo (×2); Si to 5 Mo"}, "top": {"eV_against_the_top_on_the_structures_mesh": 0.0, "parting_O14–Si15_Å": 2.12, "bonded": "C to 2 Mo; O to 1 Mo (×2); C to 1 Mo (×2); C to 3 Mo; H to 1 Mo (×2); Si to 5 Mo"}, "after": {"eV_against_the_top_on_the_structures_mesh": -0.12, "parting_O14–Si15_Å": 2.73, "bonded": "C to 2 Mo; O to 1 Mo (×2); C to 1 Mo (×2); Si to 5 Mo; H to 1 Mo"}}, "at_the_top": {"bonds_to_the_slab_Å": {"C5–Mo(s)": [2.43, 2.48], "O6–Mo(s)": [1.95], "C7–Mo(s)": [2.26], "C9–Mo(s)": [2.6, 2.66, 2.67], "C10–Mo(s)": [2.64], "H12–Mo(s)": [2.06], "O14–Mo(s)": [2.13], "Si15–Mo(s)": [2.53, 2.58, 2.72, 3.0, 3.04], "H17–Mo(s)": [1.88]}, "own_bonds_Å": {"C1–C5": 1.51, "C5–O6": 1.38, "C5–C7": 1.44, "C7–C9": 1.46, "C9–C10": 1.5, "C10–H12": 1.15, "C9–O14": 1.38, "O14–Si15": 2.12, "Si15–H16": 1.5, "Si15–H17": 1.69}, "bader_charge_e": -1.62, "bader_charges_e": {"C1": 0.03, "C5": 0.36, "O6": -1.02, "C7": -0.17, "C9": 0.38, "C10": -0.04, "O14": -1.16, "Si15": 1.08}, "work_function_eV": {"clean": 4.45, "with_it": 4.21}, "d_band_centre_of_the_bonded_atoms_when_clean_eV": -0.18, "largest_move_of_a_slab_atom_Å": 0.16, "wavenumbers_cm-1": "70i 93 111 122 132 181 186 197 206 223 277 290 308 329 339 411 425 450 518 585 595 605 688 703 813 824 921 983 997 1018 1063 1122 1159 1178 1239 1302 1353 1376 1380 1382 1417 1428 1492 2073 2314 2914 2945 2990 3023 3029 3051", "structure_Å": "C1 0.00 0.00 2.86; H2 -0.25 0.08 3.94; H3 0.10 1.02 2.46; H4 0.97 -0.50 2.77; C5 -1.10 -0.75 2.15; O6 -2.29 -0.07 2.07; C7 -1.05 -2.19 2.16; H8 -0.26 -2.66 2.75; C9 -2.03 -3.10 1.58; C10 -1.86 -4.56 1.86; H11 -2.79 -4.96 2.30; H12 -1.72 -5.29 0.98; H13 -1.01 -4.76 2.53; O14 -3.33 -2.65 1.44; Si15 -5.30 -3.16 0.85; H16 -5.62 -2.40 2.11; H17 -5.28 -4.70 1.56; Mo(s) -2.24 0.16 0.14; Mo(s) -0.28 -1.75 0.08; Mo(s) -1.22 -4.14 -0.66; Mo(s) -3.22 -2.25 -0.65; Mo(s) -6.21 -2.80 -1.48; Mo(s) -4.18 -4.69 -1.48; Mo(s) -6.10 -5.48 0.06; Mo(s) -8.19 -3.57 0.02"}}, "run_times": ["a search for a fragment's poses with the learned potential PET-MAD (83 atoms): 831 s on 16 vCPUs (AMD EPYC).", "a search for a step's saddles with the learned potential PET-MAD (83 atoms): 1,276 s on 16 vCPUs (Intel Xeon).", "rev-vdW-DF2 search for a saddle and its ends in our DFT code, with the learned potential PET-MAD choosing the steps, 2 runs (83 atoms): 445 to 1,658 s each on 16 vCPUs (AMD EPYC, Intel Xeon).", "rev-vdW-DF2 relaxation of a slab in our DFT code (66 atoms): 29 s on 16 vCPUs (AMD EPYC).", "rev-vdW-DF2 single point on a slab in our DFT code, with a search for lower electronic states, 3 runs (66 to 83 atoms): 16 to 355 s each on 16 vCPUs (AMD EPYC).", "r²SCAN+rVV10 single point on a slab in our DFT code, with a search for lower electronic states, 2 runs (66 to 83 atoms): 117 to 610 s each on 16 vCPUs (AMD EPYC, Intel Xeon).", "optB88-vdW single point on a slab in our DFT code, with a search for lower electronic states, 2 runs (66 to 83 atoms): 36 to 61 s each on 16 vCPUs (AMD EPYC).", "RPBE single point on a slab in our DFT code, with a search for lower electronic states, 2 runs (66 to 83 atoms): 34 to 55 s each on 16 vCPUs (AMD EPYC).", "searches for saddles and their ends with a learned potential, and not DFT (83 atoms): 37 s on one shared H100.", "rev-vdW-DF2 force constants of an adsorbate by finite differences in our DFT code, 3 runs (83 atoms): 554 to 665 s each on 16 vCPUs (AMD EPYC, Intel Xeon)."]}